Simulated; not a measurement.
{"formula": "Ag2In2GeSe6", "space_group": "Cc", "property": "relaxed structure and ground state", "method": {"name": "r²SCAN+rVV10", "program": "dft", "in_general": "The crystal is relaxed with density functional theory in a plane-wave PAW code, using r²SCAN+rVV10, with spin. That is r²SCAN, a meta-GGA functional, with the nonlocal rVV10 term for dispersion forces. DFT starts from a learned potential's guess (PET-MAD or PET-OMat) where that lies near the starting structure, and from the starting structure too where the guess goes far. A few collinear magnetic orders are tried wherever a moment survives, and the relaxation keeps the starting symmetry unless such an order lowers it. All this is at 0 K, for perfectly ordered crystals, without zero-point energy, spin–orbit coupling or a Hubbard U."}, "values": {"volume_Å3_per_atom": 26.06, "density_g_per_cm3": 5.75, "formation_energy_eV_per_atom": -0.451, "cohesive_energy_eV_per_atom": 3.35, "band_gap_eV": 0.77, "least_direct_gap_eV": 0.77, "magnetic_order": "none"}, "structure": {"cell": {"a": 12.758, "b": 7.512, "c": 12.707, "beta": 109.69}, "sites": [["Ag", "4a", 0, 0.0906, 0], ["Ag", "4a", 0.2044, 0.2883, 0.6659], ["In", "4a", 0.0231, 0.4051, 0.3102], ["In", "4a", 0.3406, 0.0632, 0.0084], ["Ge", "4a", 0.2747, 0.2364, 0.2502], ["Se", "4a", 0.0135, 0.2612, 0.4942], ["Se", "4a", 0.1953, 0.0082, 0.8072], ["Se", "4a", 0.1967, 0.2666, 0.0567], ["Se", "4a", 0.2305, 0.4863, 0.3374], ["Se", "4a", 0.3941, 0.2347, 0.6217], ["Se", "4a", 0.4674, 0.2455, 0.2949]], "relaxed_in": "r²SCAN+rVV10", "starting_structure": "a measured one from the Crystallography Open Database", "before_relaxation": {"space_group": "Cc", "cell": {"a": 12.692, "b": 7.492, "c": 12.644, "beta": 109.5}, "sites": [["Ag", "4a", 0, 0.089, 0], ["Ag", "4a", 0.2027, 0.2947, 0.6597], ["In", "4a", 0.0205, 0.408, 0.3071], ["In", "4a", 0.3399, 0.0632, 0.0055], ["Ge", "4a", 0.2725, 0.2355, 0.2483], ["Se", "4a", 0.0091, 0.2639, 0.4894], ["Se", "4a", 0.1941, 0.0089, 0.8058], ["Se", "4a", 0.1966, 0.2661, 0.0553], ["Se", "4a", 0.2254, 0.4864, 0.3328], ["Se", "4a", 0.3925, 0.23, 0.62], ["Se", "4a", 0.4647, 0.2465, 0.294]]}}, "measured": ["Measured at an unlisted temperature: a = 12.692 Å, b = 7.492 Å, c = 12.644 Å and β = 109.50° (Krykhovets et al., Journal of Alloys and Compounds, 1999; COD 1509808). The relaxed volume is 1.2% larger. In the measured cell, the relaxed fractional coordinates put every atom within 0.07 Å of its measured place."], "notes_on_the_results": {"notes": ["Relaxed Ag₂In₂GeSe₆: space group Cc, 22 atoms in the primitive cell, 26.06 Å³ per atom, 5.75 g/cm³", "Neighbours: Ag1 has 5 Se (4 at 2.65 to 2.78 and 1 at 3.41 Å) [distorted AgSe₅ trigonal bipyramid; 1 more Se at 3.93 Å]. Ag2 has 4 Se (1 at 2.67, 2 at 2.69 and 1 at 2.79 Å) [AgSe₄, with angles of 89 to 123°]. In1 and In2 have 4 Se at 2.62 to 2.64 Å [InSe₄, with angles of 90 to 121°]. Ge has 4 Se (3 at 2.33 and 1 at 2.34 Å) [GeSe₄ tetrahedron, angles 105 to 119°]. Se1 and Se5 have 2 In at 2.62 to 2.63 Å and 2 Ag at 2.65 to 2.71 Å. Se2, Se3 and Se6 have 1 Ge at 2.33 Å, 1 In at 2.62 to 2.64 Å and 1 Ag at 2.71 to 2.79 Å. Se4 has 1 Ge at 2.34 Å, 1 In at 2.62 Å and 2 Ag at 2.69 and 3.41 Å. The shortest In–Ge distance is 3.68 Å, Ag–Ge 3.73 Å, In–In 3.94 Å and Ag–Ag 3.95 Å.", "Formation energy: −0.451 eV per atom, from fcc Ag (space group Fm-3m), fcc In (space group Fm-3m), Ge (space group Fd-3m) and trigonal Se (space group P3_121).", "Magnetism: no moments survive from a start with parallel spins.", "Band gap (r²SCAN+rVV10): 0.77 eV, direct, at Γ."]}, "run_times": {"this_calculation": ["The learned potential PET-MAD, first guess at the structure, which DFT may not use (22 atoms): 12 s on 4 vCPUs (Intel Xeon).", "r²SCAN+rVV10 single point, 3 runs (22 atoms): from 24 s (18 k-points, spin-polarised) to 34 s (120 k-points) on 16 vCPUs (AMD EPYC), summing to 87 s.", "r²SCAN+rVV10 relaxation (22 atoms, 32 k-points, 7 steps): 40 s on 16 vCPUs (AMD EPYC).", "r²SCAN+rVV10 single point with band energies, 2 runs (22 atoms, 48 k-points): 25 s (bands at 5 k-points) and 64 s (bands at 87 k-points) on 16 vCPUs (AMD EPYC).", "Together these used 58 vCPU-minutes."]}}